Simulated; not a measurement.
{"formula": "V4OF11", "space_group": "P1", "property": "Bader charges", "method": {"name": "r²SCAN+U (U = 1 eV on V), with Bader's analysis of the density", "program": "our DFT code", "known_error": "In our tests on over 100 crystals, our DFT code's and VASP's mean charges of an element differed by 0.01 e in the median, and by about 0.3 e at most, in perchlorates, where our DFT code's match a calculation with all the electrons."}, "notes": ["Sites are numbered by element in the order of the structure's list, and are given only where an element's atoms differ by 0.05 e or more.", "A Bader charge is not an oxidation state: in a salt it's usually smaller, and in an alloy it also counts how the atoms share the space.", "Our own script averages the atoms' charges, and gives any maximum of the density on a bond between two like atoms of a non-metal or metalloid to those atoms.", "The remaining notes are on the crystal's structure and ground state.", "In our tests on five chlorides and bromides, the gap in r²SCAN with a U was up to 1.5 eV too narrow. We have tested no fluoride, whose gap may be several eV too narrow.", "r²SCAN+U can choose the wrong magnetic order, or give one to a crystal that really has none."], "structure": {"cell": {"a": 5.091, "b": 5.315, "c": 8.866, "alpha": 73.92, "beta": 90.13, "gamma": 61.97}, "sites": [["V", "1a", 0, 0, 0], ["V", "1a", 0.2309, 0.4731, 0.7569], ["V", "1a", 0.4855, 0.9817, 0.499], ["V", "1a", 0.739, 0.4852, 0.2492], ["O", "1a", 0.1377, 0.2233, 0.9256], ["F", "1a", 0.1796, 0.2208, 0.3182], ["F", "1a", 0.2154, 0.7208, 0.8818], ["F", "1a", 0.2434, 0.2377, 0.6271], ["F", "1a", 0.2955, 0.7344, 0.1842], ["F", "1a", 0.3201, 0.724, 0.5735], ["F", "1a", 0.6537, 0.2205, 0.8275], ["F", "1a", 0.6703, 0.2296, 0.4288], ["F", "1a", 0.7368, 0.7207, 0.376], ["F", "1a", 0.7437, 0.2311, 0.128], ["F", "1a", 0.8066, 0.7365, 0.0716], ["F", "1a", 0.8075, 0.7402, 0.6792]], "relaxed_in": "r²SCAN+U (U = 1 eV on V)", "starting_structure": "a calculated one from the Materials Project"}, "values": {"mean_charges_e": {"V": 2.2, "O": -0.9, "F": -0.72}, "charges_of_unlike_sites_e": {"V1": 2.28, "V2": 2.19, "V3": 2.17, "V4": 2.16}, "mean_basin_volumes_Å3": {"V": 7.6, "O": 14.8, "F": 14.1}}, "ground_state": {"method": "r²SCAN+U", "program": "our DFT code", "energy_above_hull_meV_per_atom": 0, "magnetic_order": "ferromagnetic"}, "run_times": {"this_property": ["Our DFT code, r²SCAN+U single point with Bader charges (16 atoms, 224 k-points, spin-polarised): 98 s on 16 vCPUs (AMD EPYC)."]}}